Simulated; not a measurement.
{"formula": "BaSr4Au2O8", "space_group": "I4/mmm", "property": "dielectric response", "method": {"name": "r²SCAN perturbation theory, at 0 K", "program": "dft", "known_error": "In our tests against measurements, in r²SCAN, electronic permittivities under 5, in transition metals' compounds, were typically 10% off (4 crystals), and static ones under 20 were 4% off (85, mostly measured at room temperature)."}, "notes": ["The indices and the reflectance, at normal incidence, hold well below the gap and above the vibrations, and the polarisability is by Clausius and Mossotti's relation. A single permittivity is a mean over directions, and the single index and the reflectance follow from the mean electronic permittivity. The principal indices are listed lowest first, and the birefringence is their spread.", "Tensors have x along a and y in the plane of a and b, and a Born tensor is that of the atom at its site's listed position, with a row for each direction of the field.", "The listed frequencies are harmonic, at Γ and transverse, with each degenerate set given once. Stability away from Γ wasn't calculated.", "The values leave out spin–orbit coupling.", "The remaining notes are on the crystal's structure and ground state.", "In our tests on compounds of Rh, Ir, Pd, Pt or Au with oxygen or a halogen, the gap in r²SCAN was typically 30 to 50% narrower than HSE06's, which may itself be too wide."], "caution": "Some of these results are doubtful; see the notes after them.", "structure": {"cell": {"a": 8.434, "c": 6.584}, "sites": [["Ba", "2a", 0, 0, 0], ["Sr", "8h", 0.2784, 0.2784, 0], ["Au", "4d", 0, 0.5, 0.25], ["O", "16n", 0, 0.2603, 0.2432]], "relaxed_in": "r²SCAN", "starting_structure": "a calculated one, made by putting other elements into a structure from the Materials Project or the Crystallography Open Database and relaxing it with the learned potential PET-OMat"}, "values": {"static_permittivity": 13.1, "electronic_permittivity": 4.35, "ionic_permittivity": 8.74, "refractive_index": 2.09, "principal_refractive_indices": [1.964, 2.145, 2.145], "birefringence": 0.181, "reflectance_below_the_gap": 0.124, "electronic_polarisability_Å3_per_formula_unit": 29.5, "static_permittivity_tensor": [[13.4, 0, 0], [0, 13.4, 0], [0, 0, 12.4]], "electronic_permittivity_tensor": [[4.6, 0, 0], [0, 4.6, 0], [0, 0, 3.86]], "born_charges_e": [{"site": "Ba", "mean": 3.27, "tensor": [[3.57, 0, 0], [0, 3.57, 0], [0, 0, 2.66]]}, {"site": "Sr", "mean": 2.54, "tensor": [[2.46, -0.91, 0], [-0.91, 2.46, 0], [0, 0, 2.7]]}, {"site": "Au", "mean": 1.43, "tensor": [[2.23, 0, 0], [0, 2.23, 0], [0, 0, -0.18]]}, {"site": "O", "mean": -2.03, "tensor": [[-1.63, 0, 0], [0, -2.84, -0.21], [0, -0.12, -1.63]]}], "infrared_active_frequencies_cm-1": [93, 95, 114, 145, 177, 279, 328, 339, 534, 553], "permittivity_that_each_adds": [0.96, 0.44, 1.1, 1.84, 1.41, 1.3, 0.31, 0.45, 0.93, 0.0], "other_optical_frequencies_cm-1": [44, 68, 93, 102, 113, 142, 151, 171, 215, 225, 251, 264, 324, 327, 345, 354, 433, 530, 532, 558, 602], "highest_polar_longitudinal_frequency_cm-1": 625}, "ground_state": {"method": "r²SCAN", "program": "dft", "energy_above_hull_meV_per_atom": 0, "magnetic_order": "none"}, "notes_on_the_results": {"notes": ["The k-mesh may be coarse for the vibrations. It wasn't refined further, since a small error in their forces would change the static permittivity by under 4%.", "Of the 8.74 that the ions add to the mean permittivity, 1.84 comes from the vibration at 145 cm⁻¹ (kinetic energy 64% Sr and 23% Au), 1.41 from that at 177 cm⁻¹ (62% Sr and 29% Ba) and 1.30 from that at 279 cm⁻¹ (86% O). The lowest vibration that adds 0.1 or more is at 93 cm⁻¹ (48% Ba, 36% Sr and 13% Au), and adds 0.96. The polar vibrations' mean frequency, weighted by what each adds and taken over inverse squares, is 147 cm⁻¹.", "The lowest optical vibration's kinetic energy is 82% Sr and 18% O, and the highest one's 100% O.", "The structure's symmetry forbids piezoelectricity."]}, "run_times": {"this_property": ["r²SCAN DFPT Γ-point phonons, permittivity and Born charges with their ground state (15 atoms, 4×4×4 k-mesh, further k-points of its own for the field's response): 43 s on 16 vCPUs (AMD EPYC)."]}}